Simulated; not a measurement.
{"formula": "PbCd2NpO6", "space_group": "R3", "property": "refractive index and optical absorption", "method": {"name": "r²SCAN by independent particles, moved to HSE06's gap, without excitons, local fields, phonons or spin–orbit coupling", "program": "dft", "known_error": "We have no test on magnets, and in our tests on 54 other crystals with direct gaps over 1.2 eV, it missed the refractive index measured below the gap by 3% on average."}, "notes": ["In a magnet one shift for all transitions is crude, and those within an ion's own shell, which colour many such crystals, are missing. With Pb and Np, spin–orbit coupling could lower the edge by anything from almost nothing to about 1.2 eV, and no value from this spectrum is corrected for that. If p, d or f levels of Pb and Np form a band edge, spin–orbit coupling mixes them, which can brighten a weak or forbidden transition, though not one that parity forbids, and can shrink the spread between polarisations. r²SCAN misplaces the f levels of Np, so the transitions from or to them are unreliable.", "Spin–orbit coupling, which is left out, splits a partly filled f shell, and may change the gap and this spectrum markedly.", "The onsets share the error of HSE06's gap. We have no test on such magnets, and in our tests on four magnetic dioxides of actinides HSE06 missed the measured gap by 0.3 eV on average.", "The remaining notes are on the crystal's structure and ground state.", "A partly filled 5f shell has several states in r²SCAN, and a calculation can end in one that is up to 0.1 eV per atom above the lowest, with another gap and another ranking of the magnetic orders.", "The ground state's moments on neptunium are the spins alone, without the orbital moments that spin–orbit coupling brings. The real moments on neptunium, and their order, may be quite different, or they may vanish.", "r²SCAN puts the filled 5f levels of neptunium too high and the empty ones too low, so the real gap may be much wider than r²SCAN's, as it was by 1.5 to 2 eV in our tests of three dioxides.", "With spin–orbit coupling a gap in r²SCAN is usually too narrow, so it needn't be nearer the real one than the gap without.", "r²SCAN can choose the wrong magnetic order, or give one to a crystal that really has none."], "caution": "Some of these results are doubtful; see the notes after them.", "values": {"refractive_index_at_long_wavelengths": 2.32, "electronic_permittivity": 5.37, "refractive_index_at_589_nm": 2.47, "refractive_index_at_589_nm_by_polarisation": {"across c": 2.48, "along c": 2.46}, "birefringence_at_long_wavelengths": 0.02, "birefringence_at_589_nm": 0.016, "abbe_number": 9.3, "onset_of_direct_absorption_at_1_per_μm_eV": 2.99, "onset_above_band_gap_eV": 0.08, "onset_of_direct_absorption_at_10_per_μm_eV": 3.14, "direct_absorption_at_589_nm_per_μm": 0, "efficiency_of_an_ideal_solar_cell_0.5_μm_thick_by_direct_absorption_percent": 4.6}, "structure": {"cell": {"a": 5.792, "c": 15.592}, "sites": [["Pb", "3a", 0, 0, 0], ["Cd", "3a", 0, 0, 0.2118], ["Cd", "3a", 0, 0, 0.7259], ["Np", "3a", 0, 0, 0.5154], ["O", "9b", 0.0318, 0.3511, 0.1135], ["O", "9b", 0.0609, 0.6782, 0.2667]], "relaxed_in": "r²SCAN", "starting_structure": "a calculated one from the Alexandria database"}, "ground_state": {"method": "r²SCAN", "program": "dft", "energy_above_hull_meV_per_atom": 52, "magnetic_order": "antiferromagnetic"}, "notes_on_the_results": {"notes": ["Every transition is moved up by 0.95 eV, which makes the least direct gap 2.95 eV, as in HSE06. The band gap in HSE06 is 2.91 eV, and without phonons nothing is absorbed between the two.", "The transition across r²SCAN's least direct gap is forbidden or nearly so: its Kane energy 2|p|²/m is under 0.01 eV. The first transition at that point whose mean Kane energy is 1 eV or more lies 1.83 eV higher.", "Some polarisation reaches 1 per μm at 2.96 eV, and at 3.08 eV all of them do, a spread of 0.12 eV. By axis, it is first reached at 3.07 eV across c and 2.96 eV along c.", "Up to 10 eV, the mean ε₂, smoothed by 0.1 eV, has peaks of 4.2 at 3.3 eV, 4.6 at 4.5 eV, 6.0 at 6.6 eV and 6.0 at 7.3 eV.", "Sunlight (AM1.5G) offers 2.4 mA/cm² above the band gap of 2.91 eV, of which a film 500 nm thick on a mirror, with no reflection at its front, absorbs 1.9. With only the radiative loss of a perfect absorber with that gap, a film's efficiency would be 4.6%.", "The order of its spins splits polarisations that the given structure makes alike, so the spread of the onsets is unsure, and the birefringence may owe something to that order."]}, "run_times": {"this_property": ["HSE06 single point with band energies, 2 runs (20 atoms, 24 k-points, bands at 5 k-points, spin-polarised): 8.4 to 12 min each on 16 vCPUs (Intel Xeon).", "PBEsol+U single point, 2 runs (20 atoms, 12 k-points, spin-polarised): 38 to 68 s each on 4 vCPUs (Intel Xeon).", "PBEsol+U search for the lowest filling of the orbitals (20 atoms, 12 k-points, spin-polarised, light settings): 35 s on 4 vCPUs (Intel Xeon).", "r²SCAN single point with independent-particle optics, 2 runs (20 atoms, 200 k-points, spin-polarised): 7.2 min (1 k-point for the optics, 54 empty bands) and 44 min (88 empty bands, k·p interpolation between the k-points) on 16 vCPUs (Intel Xeon).", "Together these used 19 vCPU-hours."]}}